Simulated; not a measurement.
{"formula": "BaNiNpO6", "space_group": "C2", "property": "lattice thermal conductivity", "of": {"temperature_K": 600}, "method": {"name": "the phonons' Boltzmann equation with three-phonon, four-phonon and isotope scattering but none by spins, and wave-like tunnelling between branches, on forces from r²SCAN+U", "program": "The DFT code, phono3py 4.13 and FourPhonon 1.3, with our own scripts for the force constants"}, "notes": ["The crystal is taken as perfectly ordered, and any mixing of its elements on one kind of site, as in a solid solution, would usually lower the conductivity, and greatly if their masses differ widely.", "The conductivity is a mean over directions, for the perfect lattice as it is at 0 K, whether or not that survives to this temperature.", "The force constants were fitted to the forces in 78 randomly displaced supercells, with Born charges found by perturbation theory with PBEsol+U, on the crystal as relaxed in that, with a U of 6.2 eV on Ni.", "The strongest bonds set the cubic forces' share, which says little of a loosely held atom.", "The carriers' medians are weighted by the heat that each mode carries, and that of the free path needn't be the product of the other two. These medians follow whichever modes still carry the heat, so more scattering can raise them.", "Branches are counted from the lowest at each wavevector.", "The phonons' mesh has 1,134 wavevectors, and a listed mode's share of the heat is that of all its equivalent wavevectors together. The modes nearest Γ also stand for the longer waves that the mesh misses, so their shares, and those of the lowest frequencies, depend on the mesh.", "Tunnelling between branches is in the conductivity, and is left out of the shares of the heat and of the medians.", "An element's sites are numbered in the order in which the structure lists them.", "The heat capacity and the diffusivity too are the vibrations' alone.", "Np is taken as one isotope, and the defects that radioactive decay leaves in a real crystal, which lower its conductivity, are left out.", "Wavevectors q are in the reciprocal axes of the conventional cell. After ≡ comes the shortest equivalent one.", "The vibrations are calculated without spin–orbit coupling, which can shift them with such heavy atoms.", "We haven't tested the vibrations of any compound of Np, Pu, Am or Cm against measurement.", "The remaining notes are on the crystal's structure and ground state.", "In our tests on oxides, the gap in r²SCAN with a U missed measured ones by 0.5 eV on average, and was about as often too wide as too narrow.", "With spin–orbit coupling a gap in r²SCAN+U is usually too narrow, so it needn't be nearer the real one than the gap without.", "r²SCAN+U can choose the wrong magnetic order, or give one to a crystal that really has none."], "caution": "Some of these results are doubtful; see the notes after them.", "structure": {"cell": {"a": 5.401, "b": 8.893, "c": 5.847, "beta": 92.12}, "sites": [["Ba", "2a", 0, 0, 0], ["Ni", "2b", 0, 0.6817, 0.5], ["Np", "2b", 0, 0.346, 0.5], ["O", "4c", 0.1222, 0.5229, 0.6893], ["O", "4c", 0.1778, 0.206, 0.7046], ["O", "4c", 0.1782, 0.8246, 0.6785]], "relaxed_in": "r²SCAN+U (U = 2.4 eV on Ni)", "starting_structure": "a calculated one from the Alexandria database"}, "values": {"conductivity_W_per_m_K": 1.6, "conductivity_by_axis_W_per_m_K": {"a": 1.7, "b": 1.8, "c": 1.3}, "isotopically_pure_conductivity_W_per_m_K": 1.6, "conductivity_in_100_nm_grains_W_per_m_K": 1.4, "conductivity_by_axis_within_one_100_nm_grain_W_per_m_K": {"a": 1.5, "b": 1.6, "c": 1.1}, "frequency_below_which_heat_is_carried_in_100_nm_grains_cm-1": {"50%": 53, "90%": 292}, "percent_of_heat_by_the_lowest_three_branches_in_100_nm_grains": 75, "lattice_thermal_diffusivity_mm2_per_s": 0.64, "isochoric_heat_capacity_MJ_per_m3_K": 2.5, "heat_carriers": {"median_free_path_nm": 8.0, "median_speed_km_per_s": 2.2, "median_lifetime_ps": 3.5, "percent_of_heat_capacity_that_carries_half_the_heat": 1.4}, "frequency_below_which_heat_is_carried_cm-1": {"50%": 49, "90%": 257}, "percent_of_heat_by_frequency_cm-1": {"0 to 50": 53, "50 to 100": 31, "100 to 150": 4, "150 to 200": 1, "200 to 250": 1, "250 to 300": 2, "300 to 350": 1, "350 to 400": 0, "400 to 450": 1, "450 to 500": 1, "over 500": 5}, "percent_of_heat_by_branch": {"1": 23, "2": 31, "3": 25, "4": 3, "5": 3, "6": 2, "7 to 27": 14}, "modes_that_carry_the_most_heat": [{"branch": 3, "at": "q = (0, 1/7, 0)", "equivalent_wavevectors": 2, "frequency_cm-1": 25, "speed_km_per_s": 4.7, "lifetime_ps": 26, "percent_of_heat": 3.4}, {"branch": 3, "at": "q = (0, 0, 1/9)", "equivalent_wavevectors": 2, "frequency_cm-1": 26, "speed_km_per_s": 4.0, "lifetime_ps": 22, "percent_of_heat": 2.8}, {"branch": 2, "at": "q = (1/9, 0, 0)", "equivalent_wavevectors": 2, "frequency_cm-1": 16, "speed_km_per_s": 2.5, "lifetime_ps": 39, "percent_of_heat": 2.1}, {"branch": 3, "at": "q = (1/9, 1/7, 0)", "equivalent_wavevectors": 4, "frequency_cm-1": 39, "speed_km_per_s": 4.3, "lifetime_ps": 7.8, "percent_of_heat": 1.9}, {"branch": 3, "at": "q = (1/9, 0, 0)", "equivalent_wavevectors": 2, "frequency_cm-1": 32, "speed_km_per_s": 4.5, "lifetime_ps": 9.5, "percent_of_heat": 1.7}, {"branch": 2, "at": "q = (0, 1/7, 1/9)", "equivalent_wavevectors": 4, "frequency_cm-1": 19, "speed_km_per_s": 2.8, "lifetime_ps": 15, "percent_of_heat": 1.4}, {"branch": 1, "at": "q = (0, 1/7, 1/9)", "equivalent_wavevectors": 4, "frequency_cm-1": 17, "speed_km_per_s": 2.2, "lifetime_ps": 22, "percent_of_heat": 1.4}, {"branch": 3, "at": "q = (0, 1/7, 1/9)", "equivalent_wavevectors": 4, "frequency_cm-1": 35, "speed_km_per_s": 4.2, "lifetime_ps": 6.1, "percent_of_heat": 1.3}], "heat_capacity_weighted_anharmonic_linewidth_percent_of_frequency": 6.1, "cubic_forces_at_classical_thermal_displacements_percent_of_harmonic": 22, "four_phonon_percent_of_heat_carrying_phonons_scattering": 12, "tunnelling_percent_of_conductivity": 21}, "ground_state": {"method": "r²SCAN+U", "program": "dft", "energy_above_hull_meV_per_atom": 134, "magnetic_order": "antiferromagnetic"}, "notes_on_the_results": {"notes": ["The forces are those of the antiferromagnetic state that was calculated, at 0 K. Its spins or orbitals then have less symmetry than the crystal, so the fit averages the force constants over their domains, and misses the harmonic forces by 1.3%. Heat that the spins carry is left out, and so is their scattering of phonons. That scattering would lower the lattice's part, above all where the spins are disordered. In our test at 300 K, MnF₂, MnO and MnTe, and NiO and Fe₂O₃ with a U, came out at 0.7 to 1.4 times their measured conductivities, but Cr₂O₃ at 3.4 times.", "The conductivity would be 11% higher without four-phonon scattering, and unchanged in the relaxation-time approximation.", "Our own correction for the longest sound waves, which phono3py's mesh samples poorly, gives 8% of the conductivity.", "The grains' walls are taken to scatter every phonon. The conductivity in grains includes 0.33 W/(m K) of tunnelling, which was calculated again with the walls' scattering added to the modes' widths. The values by axis within one grain include tunnelling.", "Tunnelling isn't calculated again for the mean values without four-phonon scattering and with one isotope of each element, but is held at 0.33 W/(m K).", "By the fitted force constants, the lowest optical mode at Γ is 84 cm⁻¹, moving the atoms mostly along b, with 73% of its kinetic energy on Ba and 17% on Np; and the lowest mode of the waves that double the cell, at q = (1, 0, 1/2) ≡ (0, 1, 1/2), is 35 cm⁻¹, with 36% of its kinetic energy on Ba, 33% on Np and 25% on O (14% on O2 and 11% on O3). Under 40 cm⁻¹ the fit can be off by tens of cm⁻¹, and can hide a weak instability. A mode can be low because its atoms are heavy, so these shares needn't show which atom is held most loosely.", "At 600 K its phonons are strongly damped. Heat then also shifts their frequencies, which is left out, and can change the value by a third or more.", "A separate calculation of its harmonic spectrum, by frozen waves, found no imaginary mode at its own wavevectors."], "on_the_method": {"known_error": "In our test of r²SCAN near 300 K on 7 crystals with such strongly damped phonons, it was typically a factor of 1.4 from the measured value, and mostly too low. None of those was a metal or a magnet, or held hydrogen."}}, "run_times": {"this_property": ["Drawing of randomly displaced supercells: 2 s on 4 vCPUs (AMD EPYC).", "r²SCAN+U single point, 82 runs (spin-polarised): from 1.9 min (54 atoms, 2×2×2 k-mesh) to 15 min (90 atoms, 2×2×2 k-mesh) on 16 vCPUs, summing to 8.1 h.", "PBEsol+U single point, 4 runs (18 atoms, spin-polarised): from 29 s (24 k-points, light settings) to 78 s (36 k-points) on 4 vCPUs (Intel Xeon), summing to 3.3 min.", "PBEsol+U single point, 2 runs (18 atoms, spin-polarised): 53 s (147 k-points) and 88 s (192 k-points) on 16 vCPUs (Intel Xeon).", "PBEsol+U search for the lowest filling of the orbitals, 2 runs (18 atoms, 12 k-points, spin-polarised, light settings): 19 s to 2.2 min each on 4 vCPUs (Intel Xeon).", "PBEsol+U relaxation (18 atoms, 72 k-points, spin-polarised, 7 steps): 5.3 min on 16 vCPUs (Intel Xeon).", "PBEsol+U single point with band energies, 3 runs (18 atoms, 147 k-points, spin-polarised): from 82 s (bands at 30 k-points) to 4.0 min (bands at 246 k-points) on 16 vCPUs (Intel Xeon), summing to 6.8 min.", "PBEsol+U DFPT permittivity and Born charges with their ground state (18 atoms, 90 k-points, 360-point k-mesh for the field's response in a reduced basis, spin-polarised): 8.7 min on 32 vCPUs (Intel Xeon).", "phono3py and FourPhonon, phonon Boltzmann transport with three-phonon scattering and randomly sampled four-phonon processes, after a fit of force constants to given forces (9 atoms, 1,134 three-phonon q-points): 6.9 min on 16 vCPUs (AMD EPYC).", "Together these used 141 vCPU-hours."]}}